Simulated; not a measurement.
{"formula": "CaYAgSe3", "space_group": "P2_1/m", "property": "lattice thermal conductivity", "of": {"temperature_K": 300}, "method": {"name": "the phonons' Boltzmann equation with three-phonon, four-phonon and isotope scattering, and wave-like tunnelling between branches, on forces from r²SCAN+rVV10", "program": "The DFT code, phono3py 4.13 and FourPhonon 1.3, with our own scripts for the force constants", "known_error": "In our test of r²SCAN near 300 K on 44 crystals that are bonded in three dimensions, it lay typically 13% above single crystals' measured values and 50% above polycrystals', and one in ten was off by a factor of 2."}, "notes": ["The crystal is taken as perfectly ordered, and any mixing of its elements on one kind of site, as in a solid solution, would usually lower the conductivity, and greatly if their masses differ widely.", "The conductivity is a mean over directions, for the perfect lattice as it is at 0 K, whether or not that survives to this temperature.", "The force constants were fitted to the forces in 118 randomly displaced supercells, with Born charges found by perturbation theory with r²SCAN.", "The strongest bonds set the cubic forces' share, which says little of a loosely held atom.", "The carriers' medians are weighted by the heat that each mode carries, and that of the free path needn't be the product of the other two. These medians follow whichever modes still carry the heat, so more scattering can raise them.", "Branches are counted from the lowest at each wavevector.", "The phonons' mesh has 735 wavevectors, and a listed mode's share of the heat is that of all its equivalent wavevectors together. The modes nearest Γ also stand for the longer waves that the mesh misses, so their shares, and those of the lowest frequencies, depend on the mesh.", "Tunnelling between branches is in the conductivity, and is left out of the shares of the heat and of the medians.", "An element's sites are numbered in the order in which the structure lists them.", "Wavevectors q are in the reciprocal axes of the conventional cell.", "The remaining notes are on the crystal's structure and ground state.", "r²SCAN+rVV10 puts Cu's and Ag's filled d levels too high, so such a compound's gap is typically 0.6 to 1.1 eV too narrow, and can close."], "values": {"conductivity_W_per_m_K": 1.4, "conductivity_by_axis_W_per_m_K": {"a": 1.3, "b": 1.8, "c": 1.1}, "principal_conductivities_W_per_m_K": [1.1, 1.4, 1.8], "isotopically_pure_conductivity_W_per_m_K": 1.4, "conductivity_in_100_nm_grains_W_per_m_K": 1.1, "conductivity_by_axis_within_one_100_nm_grain_W_per_m_K": {"a": 0.96, "b": 1.5, "c": 0.77}, "frequency_below_which_heat_is_carried_in_100_nm_grains_cm-1": {"50%": 42, "90%": 167}, "percent_of_heat_by_the_lowest_three_branches_in_100_nm_grains": 54, "lattice_thermal_diffusivity_mm2_per_s": 0.86, "isochoric_heat_capacity_MJ_per_m3_K": 1.63, "heat_carriers": {"median_free_path_nm": 22, "median_speed_km_per_s": 2.0, "median_lifetime_ps": 11, "percent_of_heat_capacity_that_carries_half_the_heat": 0.6}, "frequency_below_which_heat_is_carried_cm-1": {"50%": 31, "90%": 148}, "percent_of_heat_by_frequency_cm-1": {"0 to 20": 26, "20 to 40": 36, "40 to 60": 6, "60 to 80": 7, "80 to 100": 5, "100 to 120": 3, "120 to 140": 5, "140 to 160": 4, "160 to 180": 2, "180 to 200": 2, "over 200": 4}, "percent_of_heat_by_branch": {"1": 26, "2": 21, "3": 19, "4": 1, "5": 3, "6": 3, "7 to 36": 27}, "modes_that_carry_the_most_heat": [{"branch": 1, "at": "q = (1/7, 0, 0)", "equivalent_wavevectors": 2, "frequency_cm-1": 14, "speed_km_per_s": 2.3, "lifetime_ps": 120, "percent_of_heat": 3.9}, {"branch": 2, "at": "q = (0, 0, 1/7)", "equivalent_wavevectors": 2, "frequency_cm-1": 11, "speed_km_per_s": 2.2, "lifetime_ps": 140, "percent_of_heat": 3.6}, {"branch": 3, "at": "q = (0, 1/15, 0)", "equivalent_wavevectors": 2, "frequency_cm-1": 25, "speed_km_per_s": 4.2, "lifetime_ps": 32, "percent_of_heat": 3.3}, {"branch": 3, "at": "q = (1/7, 0, 0)", "equivalent_wavevectors": 2, "frequency_cm-1": 20, "speed_km_per_s": 3.1, "lifetime_ps": 40, "percent_of_heat": 2.4}, {"branch": 3, "at": "q = (1/7, 0, −1/7)", "equivalent_wavevectors": 2, "frequency_cm-1": 28, "speed_km_per_s": 3.5, "lifetime_ps": 31, "percent_of_heat": 2.3}, {"branch": 1, "at": "q = (1/7, 1/15, 0)", "equivalent_wavevectors": 4, "frequency_cm-1": 17, "speed_km_per_s": 2.0, "lifetime_ps": 51, "percent_of_heat": 2.2}, {"branch": 3, "at": "q = (0, 1/15, 1/7)", "equivalent_wavevectors": 4, "frequency_cm-1": 31, "speed_km_per_s": 3.9, "lifetime_ps": 14, "percent_of_heat": 2.1}, {"branch": 2, "at": "q = (1/7, 1/15, −1/7)", "equivalent_wavevectors": 4, "frequency_cm-1": 22, "speed_km_per_s": 2.3, "lifetime_ps": 39, "percent_of_heat": 2.0}], "heat_capacity_weighted_anharmonic_linewidth_percent_of_frequency": 3.7, "cubic_forces_at_classical_thermal_displacements_percent_of_harmonic": 21, "four_phonon_percent_of_heat_carrying_phonons_scattering": 12, "tunnelling_percent_of_conductivity": 16}, "structure": {"cell": {"a": 8.115, "b": 4.059, "c": 9.175, "beta": 103.33}, "sites": [["Ag", "2e", 0.0929, 0.25, 0.0829], ["Ca", "2e", 0.1997, 0.25, 0.7479], ["Y", "2e", 0.6772, 0.25, 0.6696], ["Se", "2e", 0.0844, 0.25, 0.3666], ["Se", "2e", 0.5744, 0.25, 0.3464], ["Se", "2e", 0.7276, 0.25, 0.9904]], "relaxed_in": "r²SCAN+rVV10", "starting_structure": "a calculated one from the Alexandria database"}, "ground_state": {"method": "r²SCAN+rVV10", "program": "dft", "energy_above_hull_meV_per_atom": 36, "magnetic_order": "none"}, "notes_on_the_results": {"notes": ["The direction of the lowest principal value lies 10° from c.", "The conductivity would be 13% higher without four-phonon scattering, and unchanged in the relaxation-time approximation.", "Our own correction for the longest sound waves, which phono3py's mesh samples poorly, gives 12% of the conductivity.", "The grains' walls are taken to scatter every phonon. The conductivity in grains includes 0.23 W/(m K) of tunnelling, which was calculated again with the walls' scattering added to the modes' widths. The values by axis within one grain include tunnelling.", "Tunnelling isn't calculated again for the mean values without four-phonon scattering and with one isotope of each element, but is held at 0.23 W/(m K).", "By the fitted force constants, the lowest optical mode at Γ is 51 cm⁻¹, moving the atoms mostly along a, with 46% of its kinetic energy on Ag and 36% on Se (13% on Se1 and 13% on Se3); and the lowest mode of the waves that double the cell, at q = (1/2, 0, 1/2), is 19 cm⁻¹, with 47% of its kinetic energy on Se (25% on Se3 and 12% on Se2), 30% on Ag and 17% on Y. Under 40 cm⁻¹ the fit can be off by tens of cm⁻¹, and can hide a weak instability. A mode can be low because its atoms are heavy, so these shares needn't show which atom is held most loosely.", "A separate calculation of its harmonic spectrum, by frozen waves, found no imaginary mode at its own wavevectors."]}, "run_times": {"this_property": ["Drawing of randomly displaced supercells: 2 s on 4 vCPUs (AMD EPYC).", "r²SCAN+rVV10 single point, 122 runs: from 9 s (48 atoms, 4 k-points) to 48 s (60 atoms, 18 k-points) on 16 vCPUs, summing to 35 min.", "r²SCAN DFPT permittivity and Born charges with their ground state (12 atoms, 80 k-points, further k-points of its own for the field's response): 1.7 min on 16 vCPUs (AMD EPYC).", "phono3py and FourPhonon, phonon Boltzmann transport with three-phonon scattering and randomly sampled four-phonon processes, after a fit of force constants to given forces (12 atoms, 735 three-phonon q-points): 4.3 min on 16 vCPUs (AMD EPYC).", "Together these used 11 vCPU-hours."]}}